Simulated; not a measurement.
{"formula": "In2SnSe4", "space_group": "P-42m", "property": "effective masses", "method": {"name": "r²SCAN+rVV10 without spin–orbit coupling or phonons, as the bare bands' conductivity masses, averaged over each edge's carriers at 300 K", "program": "The DFT code and BoltzTraP2 26.3.1", "known_error": "In our tests against HSE06 with spin–orbit coupling, r²SCAN's mean masses were 8% off for the electrons of 12 semiconductors and 13% off for the holes of nine, which were mostly too light."}, "notes": ["A carrier's mass is the harmonic mean over directions.", "The distance to the next band is the least at one k-point, among the states within 0.1 eV of the edge.", "Spin–orbit coupling on its heavy atoms can change the masses markedly.", "Coordinates of k are in the reciprocal axes of the conventional cell.", "The remaining notes are on the crystal's structure and ground state.", "With spin–orbit coupling a gap in r²SCAN+rVV10 is usually too narrow, so it needn't be nearer the real one than the gap without."], "caution": "The crystal's structure or ground state is in some doubt; see the notes after the results.", "values": {"electron_mass_mₑ": 0.4, "electron_masses_by_direction_mₑ": {"in the ab plane": 0.47, "along c": 0.3}, "electron_density_of_states_mass_mₑ": 0.64, "effective_density_of_conduction_states_at_300_K_per_cm3": 1.3e+19, "conduction_bottom_at": "A", "distance_to_the_next_conduction_band_eV": 0.0, "hole_mass_mₑ": 0.72, "hole_masses_by_direction_mₑ": {"in the ab plane": 0.79, "along c": 0.63}, "hole_density_of_states_mass_mₑ": 2.5, "effective_density_of_valence_states_at_300_K_per_cm3": 1e+20, "valence_top_at": "near k = (0.5, 0.19, 0)", "distance_to_the_next_valence_band_eV": 1.43}, "structure": {"cell": {"a": 5.786, "c": 6.776}, "sites": [["In", "2e", 0.5, 0, 0], ["Sn", "1b", 0.5, 0.5, 0.5], ["Se", "4n", 0.2235, 0.2235, 0.2366]], "relaxed_in": "r²SCAN+rVV10", "starting_structure": "a calculated one from the Alexandria database"}, "ground_state": {"method": "r²SCAN+rVV10", "program": "dft", "energy_above_hull_meV_per_atom": 133, "magnetic_order": "none"}, "notes_on_the_results": {"notes": ["Two bands meet at the conduction bottom, to within 5 meV.", "The remaining notes are on the crystal's structure and ground state.", "Another structure of this formula, one from Alexandria in space group C2/m, lies 95 meV per atom below the crystal.", "In r²SCAN+rVV10, a gap as narrow as this crystal's is often half the real one, or less."]}, "run_times": {"this_property": ["r²SCAN+rVV10 single point with band energies, 2 runs (7 atoms, 96 k-points): 8 s (bands at 1 k-point) and 14 s (bands at 32 k-points) on 4 vCPUs (AMD EPYC).", "r²SCAN+rVV10 single point with band energies, 5 runs (7 atoms, 96 k-points): from 11 s (bands at 246 k-points) to 19 s (bands at 320 k-points) on 16 vCPUs (AMD EPYC), summing to 70 s.", "BoltzTraP2, band interpolation and Boltzmann transport (7 atoms, 3 bands, 666 irreducible k-points): 15 s on 4 vCPUs (AMD EPYC).", "Together these used 21 vCPU-minutes."]}}